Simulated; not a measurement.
{"formula": "CePtCd", "space_group": "P-62m", "property": "magnetic ground state among collinear orders", "method": {"name": "r²SCAN", "program": "dft", "known_error": "On compounds of Ce, Yb and the actinides in our tests, it told rightly whether a magnet has a net moment or is an antiferromagnet in 29 of 41, and gave moments to 30 of 43 that have no magnetic order."}, "notes": ["The moments are spins alone, and a site's is that within a sphere whose radius is about 0.4 of its atom's shortest bond.", "The values with spin–orbit coupling rest on a further run, with no atom moved and the spins started along c. All the others leave it out. A small change in Ce's spin doesn't show that the coupling matters little.", "The polarisation is averaged over about 0.1 eV.", "r²SCAN leaves the 4f electron of trivalent Ce at the Fermi level, which can make an insulator a metal. A partly filled 4f shell has several states in r²SCAN, and a calculation can end in one that is up to 0.1 eV per atom above the lowest.", "r²SCAN can give a metal moments that are too large, or that the real one lacks, and can choose the wrong order.", "The moment on Ce is the spin alone, without the orbital moment, which opposes the spin and is usually larger."], "caution": "Some of these results are doubtful; see the notes after them.", "values": {"magnetic_order": "ferromagnetic", "kind_of_order_is_decided_in_this_method": false, "net_moment_μB_per_formula_unit": 1.14, "magnetisation_T": 0.19, "site_moments_μB": {"Ce": 1.0}, "spin_polarisation_at_fermi_level_percent": 32, "with_spin_orbit": {"sizes_of_spin_moments_μB": {"Ce": 0.95}, "net_spin_moment_μB_per_formula_unit": 1.1}, "without_it_on_the_same_k_points": {"sizes_of_spin_moments_μB": {"Ce": 1.0}, "net_spin_moment_μB_per_formula_unit": 1.15}, "list_of_orders_from_another_structure_or_filling": [{"order": "spins opposed in 1/3 of the Ce–Ce pairs at 4.02 Å, none at 4.04 Å and 2/3 at 5.41 Å", "energy_meV_per_magnetic_atom": -69}, {"order": "spins opposed in 1/3 of the Ce–Ce pairs at 4.02 Å, all at 4.04 Å and 2/3 at 5.41 Å", "energy_meV_per_magnetic_atom": -67}, {"order": "spins opposed in 2/3 of the Ce–Ce pairs at 4.02 Å, all at 4.04 Å and none at 5.41 Å", "energy_meV_per_magnetic_atom": -65}, {"order": "spins opposed in 2/3 of the Ce–Ce pairs at 4.02 Å, all at 4.04 Å and 2/3 at 5.41 Å", "energy_meV_per_magnetic_atom": -57}, {"order": "parallel spins", "energy_meV_per_magnetic_atom": 0}]}, "structure": {"cell": {"a": 7.679, "c": 4.069}, "sites": [["Ce", "3f", 0.4088, 0, 0], ["Pt", "1a", 0, 0, 0], ["Pt", "2d", "1/3", "2/3", 0.5], ["Cd", "3g", 0.7518, 0, 0.5]], "relaxed_in": "r²SCAN", "starting_structure": "a calculated one from the Materials Project"}, "ground_state": {"method": "r²SCAN", "program": "dft", "energy_above_hull_meV_per_atom": 0}, "notes_on_the_results": {"notes": ["By their coarse meshes of k-points, the list's energies can be several meV off.", "The magnetic order is undecided, since the lowest states are too close to rank with confidence. One of them has opposed spins and no net moment, and the values are for another.", "This is the lowest state found from nine collinear starts. The list's distances and energies, per Ce, are from rougher runs with fewer k-points, on the structure to which parallel spins first relaxed. With the two compared states relaxed and with the full k-points, the best other state lies 1.5 meV per Ce higher. The list leaves out further states, from −35 up.", "Parallel spins gain 74 meV per Ce in another structure, to which an opposed order led, and the comparison allows for that. Much of that gain may come from another filling of the f orbitals, and not from the atoms' moves.", "The list is from before parallel spins gained 74 meV per Ce, so its differences hold much of that gain, and aren't couplings of the spins."]}}